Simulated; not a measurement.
{"formula": "Ca2CdSb2", "space_group": "Pnma", "property": "Mössbauer parameters", "of": {"nucleus": "121Sb"}, "method": {"name": "r²SCAN+rVV10", "program": "dft", "known_error": "In our tests its isomer shifts missed 16 measured ones by 0.5 mm/s on average, and its quadrupole couplings missed 83 measured ones of various elements, three of them Sb's, by 10% in the median."}, "notes": ["The parameters are for atoms at rest. Velocities are for the γ ray of 37.13 keV. The coupling is eQVzz, for the ground level's tabulated quadrupole moment Q of −543 mb (Stone, IAEA, INDC(NDS)-0833, 2021). A site's number counts its element's sites in the structure's order.", "The isomer shift is against InSb, from the density at the nucleus by a straight line that is fitted to the measured shifts of 16 sites. In our tests that line put InSb itself at +0.47 mm/s, and not at zero. How well it ranks similar crystals hasn't been tested.", "Spin–orbit coupling is left out, which can move the gradients at and beside Sb. In our tests it moved some heavy elements' by next to nothing, and Bi's in Bi₂Se₃ by over half.", "The remaining notes are on the crystal's structure and ground state.", "Without spin–orbit coupling, a narrow gap in r²SCAN+rVV10 of a compound of Sb, Te, Hg or Tl can be too wide as well as too narrow.", "With spin–orbit coupling a gap in r²SCAN+rVV10 is usually too narrow, so it needn't be nearer the real one than the gap without."], "caution": "The crystal's structure or ground state is in some doubt; see the notes after the results.", "values": {"sites": {"Sb1": {"isomer_shift_mm_per_s": 0.96, "quadrupole_coupling_mm_per_s": 7.27, "Vzz_1e21_V_per_m2": -16.6, "asymmetry": 0.05, "Vzz_axis": "at 83° to its shortest bond (to Cd)"}, "Sb2": {"isomer_shift_mm_per_s": 1.11, "quadrupole_coupling_mm_per_s": -6.66, "Vzz_1e21_V_per_m2": 15.2, "asymmetry": 0.58, "Vzz_axis": "at 43° to its shortest bond (to Cd)"}}, "mean_isomer_shift_mm_per_s": 1.03}, "structure": {"cell": {"a": 7.263, "b": 4.609, "c": 17.493}, "sites": [["Ca", "4c", 0.0365, 0.25, 0.2273], ["Ca", "4c", 0.2242, 0.25, 0.4466], ["Cd", "4c", 0.1359, 0.25, 0.6513], ["Sb", "4c", 0.2455, 0.25, 0.071], ["Sb", "4c", 0.2436, 0.25, 0.8166]], "relaxed_in": "r²SCAN+rVV10", "starting_structure": "a measured one from the Crystallography Open Database"}, "ground_state": {"method": "r²SCAN+rVV10", "program": "dft", "energy_above_hull_meV_per_atom": 0, "magnetic_order": "none"}, "notes_on_the_results": {"notes": ["By Löwdin's projections, Sb1's valence shell holds 1.68 s and 4.36 p electrons, of which the p orbital along the axis of Vzz holds 1.53 electrons, and the two across it 1.42 each on average; Sb2's valence shell holds 1.62 s and 4.31 p electrons, of which the p orbital along the axis of Vzz holds 1.39 electrons, and the two across it 1.46 each on average. These counts move charge from anions to cations, so they compare only between sites with like neighbours, and to about 0.03 electron. In our tests an imbalance of under 0.2 electron followed the gradient poorly. In a few test crystals an s electron was worth about −19 mm/s of shift, and a p electron +1.", "The remaining notes are on the crystal's structure and ground state.", "The ground state's band edges weren't searched for again with spin–orbit coupling, so its gap with that may be too wide."]}, "run_times": {"this_property": ["r²SCAN+rVV10 single point with electric field gradients (20 atoms, 80 k-points): 17 s on 16 vCPUs (AMD EPYC).", "r²SCAN+rVV10 single point (20 atoms, 80 k-points): 27 s on 16 vCPUs (AMD EPYC).", "Together these used 12 vCPU-minutes."]}}